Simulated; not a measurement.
{"formula": "Ni5Ir", "space_group": "C2/m", "property": "plasma frequency and Fermi velocity", "method": {"name": "r²SCAN", "program": "The DFT code and BoltzTraP2 26.3.1", "known_error": "In our tests on 28 metals, its plasma frequencies missed the measured ones by 13% in the median and were mostly too high, most of all in the magnets Fe and FeSn, at 1.7 and 2.6 times the measured."}, "notes": ["BoltzTraP2 interpolated the bands from 2018 irreducible k-points. The sums over the Fermi surface are at 300 K, without spin–orbit coupling. The plasma frequency is Drude's, unscreened. All electrons are taken to have one mean free path λ, which isn't calculated. Correlations that make electrons heavier are left out.", "These are the figures of the magnetic order that is given, and can change much with that order.", "The remaining notes are on the crystal's structure and ground state.", "The magnetic orders were compared without spin–orbit coupling, which is strong on Ir, and can change which is lowest.", "r²SCAN can give a metal moments that are too large, or that the real one lacks, and can choose the wrong order."], "values": {"plasma_frequency_eV": 5.07, "rms_fermi_velocity_1e5_m_per_s": 3.18, "resistivity_times_mean_free_path_1e-16_ohm_m2": 8.16, "lowest_plasma_frequency_eV": 4.71, "highest_plasma_frequency_eV": 5.47, "resistivity_times_mean_free_path_along_best_axis_1e-16_ohm_m2": 7.05, "resistivity_times_mean_free_path_along_worst_axis_1e-16_ohm_m2": 9.5, "spin_polarisation_of_current_percent": 46}, "structure": {"cell": {"a": 7.957, "b": 3.57, "c": 5.031, "beta": 108.52}, "sites": [["Ni", "2a", 0, 0, 0], ["Ni", "4i", 0.3329, 0, 0.1612], ["Ni", "4i", 0.3339, 0, 0.6713], ["Ir", "2c", 0, 0, 0.5]], "relaxed_in": "r²SCAN", "starting_structure": "a calculated one from the Alexandria database"}, "ground_state": {"method": "r²SCAN", "program": "dft", "energy_above_hull_meV_per_atom": 15, "magnetic_order": "ferromagnetic"}, "notes_on_the_results": {"notes": ["The plasma frequency is 5.47 eV at 4° from the normal to the ab plane, 5.01 along b and 4.71 at 4° from a, with a root mean square of 5.07.", "The resistivity times λ is 7.05 × 10⁻¹⁶ Ω m² at 4° from c, 8.29 along b and 9.50 at 4° from the normal to the bc plane, with a harmonic mean of 8.16.", "The mean plasma frequency is 4.33 eV for the majority spin and 2.64 eV for the minority spin, which add in squares. In these sums the two spins have 0.15 and 0.95 states per eV and atom, with root-mean-square velocities of 7.27 and 1.78 × 10⁵ m/s. With one relaxation time, the current's spin polarisation is 46%, in favour of the majority spin."]}, "run_times": {"this_property": ["r²SCAN single point with band energies, 9 runs (6 atoms, 1,470 k-points, spin-polarised): from 14 s (bands at 262 k-points) to 22 s (bands at 504 k-points) on 16 vCPUs (AMD EPYC), summing to 3.0 min.", "BoltzTraP2, band interpolation and Boltzmann transport, 3 runs (6 atoms, 15 bands): from 41 s (262 irreducible k-points) to 46 s (2,018 irreducible k-points) on 4 vCPUs (Intel Xeon), summing to 2.1 min.", "Together these used 56 vCPU-minutes."]}}